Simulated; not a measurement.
{"formula": "LaRhO3", "space_group": "Pnma", "property": "relaxed structure and ground state", "method": {"name": "vdW-DF2", "program": "VASP 6.6.1", "in_general": "The crystal is relaxed with density functional theory in VASP, a plane-wave PAW code, using vdW-DF2, a nonlocal van der Waals functional, with spin. DFT starts from a learned potential's guess (PET-MAD or PET-OMat) where that lies near the starting structure, and from the starting structure too where the guess goes far. A few collinear magnetic orders are tried wherever a moment survives, and the relaxation keeps the starting symmetry unless such an order lowers it. All this is at 0 K, for perfectly ordered crystals, without zero-point energy, spin–orbit coupling or a Hubbard U. VASP gives the energies, forces and stresses, and our own optimiser moves the atoms and the cell, with the stress corrected for the finite cutoff."}, "values": {"volume_Å3_per_atom": 13.72, "density_g_per_cm3": 7.01, "formation_energy_eV_per_atom": -2.468, "band_gap_eV": 0.58, "least_direct_gap_eV": 0.58, "magnetic_order": "none"}, "structure": {"cell": {"a": 5.985, "b": 8.1, "c": 5.662}, "sites": [["La", "4c", 0.0664, 0.25, 0.4826], ["Rh", "4a", 0, 0, 0], ["O", "4c", 0.4651, 0.25, 0.6063], ["O", "8d", 0.1983, 0.5532, 0.6908]], "relaxed_in": "vdW-DF2", "starting_structure": "a measured one from the Crystallography Open Database", "before_relaxation": {"space_group": "Pnma", "cell": {"a": 5.7, "b": 7.897, "c": 5.524}, "sites": [["La", "4c", 0.057, 0.25, 0.486], ["Rh", "4a", 0, 0, 0], ["O", "4c", 0.4796, 0.25, 0.5918], ["O", "8d", 0.2022, 0.5475, 0.697]]}}, "measured": ["Measured at 294 K: a = 5.700 Å, b = 7.897 Å and c = 5.524 Å (Macquart et al., Crystal Growth & Design, 2006; COD 4511446). The relaxed volume is 10.4% larger. In the measured cell, the relaxed fractional coordinates put every atom within 0.12 Å of its measured place."], "notes_on_the_results": {"notes": ["Relaxed LaRhO₃: space group Pnma, 20 atoms in the primitive cell, 13.72 Å³ per atom, 7.01 g/cm³", "Neighbours: La has 8 O at 2.41 to 2.84 Å [1 more O at 3.39 Å]. Rh has 6 O (2 at 2.12, 2 at 2.15 and 2 at 2.16 Å) [RhO₆ octahedron]. O1 has 2 Rh at 2.12 Å (145° apart) and 2 La at 2.41 and 2.49 Å. O2 has 2 Rh at 2.15 and 2.16 Å (146° apart) and 3 La (1 at 2.45, 1 at 2.69 and 1 at 2.84 Å). The shortest La–Rh distance is 3.29 Å and La–La 3.99 Å.", "Formation energy: −2.468 eV per atom, from double hcp La (space group P6_3/mmc), fcc Rh (space group Fm-3m) and O₂ molecules.", "Magnetism: no moments survive from a start with parallel spins.", "Band gap (vdW-DF2): 0.58 eV, direct, at Γ."]}, "run_times": {"this_calculation": ["VASP, vdW-DF2 single point, 3 runs (20 atoms): from 99 s (24 k-points, spin-polarised, light settings) to 3.4 min (96 k-points) on 32 vCPUs (AMD EPYC), summing to 7.4 min.", "The learned potential PET-OMat, finite-difference Hessian to precondition DFT's relaxation (20 atoms): 18 s on 4 vCPUs (AMD EPYC).", "VASP, vdW-DF2 relaxation (20 atoms, 36 k-points, 5 steps): 6.1 min on 32 vCPUs (Intel Xeon).", "VASP, vdW-DF2 single point with band energies (20 atoms, 72 k-points, bands at 126 k-points): 9.8 min on 32 vCPUs (Intel Xeon).", "Together these used 12 vCPU-hours."]}}